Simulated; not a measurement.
{"formula": "BiAlTeO6", "space_group": "P-31c", "property": "refractive index and optical absorption", "method": {"name": "r²SCAN with spin–orbit coupling, by independent particles, with the shift that would give HSE06's gap without the coupling, and without excitons, local fields or phonons", "program": "dft", "known_error": "In our tests it missed 15 measured gaps of compounds of Tl, Pb or Bi by 0.4 eV on average, mostly too low, and eight refractive indices were 4% too high."}, "notes": ["Each transition is smeared by 0.1 eV, which limits how well an onset is placed.", "The remaining notes are on the crystal's structure and ground state.", "With spin–orbit coupling a gap in r²SCAN is usually too narrow, so it needn't be nearer the real one than the gap without."], "structure": {"cell": {"a": 5.078, "c": 10.037}, "sites": [["Bi", "2b", 0, 0, 0], ["Al", "2c", "1/3", "2/3", 0.25], ["Te", "2d", "2/3", "1/3", 0.25], ["O", "12i", 0.0024, 0.3749, 0.1447]], "relaxed_in": "r²SCAN", "starting_structure": "a calculated one from the Alexandria database"}, "values": {"refractive_index_at_long_wavelengths": 2.1, "electronic_permittivity": 4.41, "refractive_index_at_589_nm": 2.17, "refractive_index_at_589_nm_by_polarisation": {"across c": 2.16, "along c": 2.2}, "birefringence_at_long_wavelengths": 0.026, "birefringence_at_589_nm": 0.034, "abbe_number": 19, "onset_of_direct_absorption_at_1_per_μm_eV": 3.59, "onset_above_band_gap_eV": 0.24, "onset_of_direct_absorption_at_10_per_μm_eV": 3.99, "direct_absorption_at_589_nm_per_μm": 0, "efficiency_of_an_ideal_solar_cell_0.5_μm_thick_by_direct_absorption_percent": 0.8}, "ground_state": {"method": "r²SCAN", "program": "dft", "energy_above_hull_meV_per_atom": 0, "magnetic_order": "none"}, "notes_on_the_results": {"notes": ["Every transition is moved up by 0.80 eV, which without the coupling would make the least direct gap 4.00 eV, as in HSE06. The coupling narrows r²SCAN's least direct gap by 0.41 eV, to 2.79 eV, which the shift makes 3.59 eV. It narrows r²SCAN's band gap by 0.42 eV, and the same change turns the 3.76 eV in HSE06 into 3.35 eV.", "All polarisations reach 1 per μm together, at 3.59 eV.", "Up to 11 eV, the mean ε₂, smoothed, has peaks of 3.2 at 5.1 eV, 4.2 at 6.0 eV and 4.3 at 6.8 eV.", "Without the coupling, by the same functional and shift, absorption would reach 1 per μm at 4.08 eV, which is 0.32 eV above its band gap of 3.76 eV; the spread between polarisations would be 0.28 eV; the index at 589 nm would be 2.11; the Abbe number would be 26.1; a film's efficiency would be 0.0%.", "The remaining notes are on the crystal's structure and ground state.", "Without spin–orbit coupling, a wide gap in r²SCAN of an oxide of Bi is typically within about 10% of the measured edge of absorption."]}, "run_times": {"this_property": ["r²SCAN single point (18 atoms, 48 k-points): 7 s on 4 vCPUs (AMD EPYC).", "HSE06 single point with band energies (18 atoms, 48 k-points, bands at 2 k-points): 26 s on 16 vCPUs (AMD EPYC).", "r²SCAN+SOC single point with band energies (18 atoms, 48 k-points, with a search for the band edges over many further k-points): 16 s on 16 vCPUs (AMD EPYC).", "r²SCAN+SOC single point with independent-particle optics (18 atoms, 75 k-points, 4,800-point k-mesh for the optics, 102 empty bands): 23 min on 32 vCPUs (AMD EPYC).", "r²SCAN single point with independent-particle optics (18 atoms, 75 k-points, 4,800-point k-mesh for the optics, 51 empty bands): 3.9 min on 16 vCPUs (AMD EPYC).", "r²SCAN single point with independent-particle optics (18 atoms, 75 k-points, 51 empty bands): 2.9 min on 4 vCPUs (AMD EPYC).", "Together these used 14 vCPU-hours."]}}